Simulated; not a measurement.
{"formula": "K2BaMnV2O8", "space_group": "P-3m1", "property": "magnetocrystalline anisotropy and orbital moments", "method": {"name": "r²SCAN with spin–orbit coupling, in the projected form, by second variation", "program": "dft", "known_error": "On insulators with first-row d³ or high-spin d⁵ ions in our tests, it missed the measured anisotropy by up to 0.35 meV per magnetic atom. On eight of those in the DFT code, second variation missed by up to 0.13 meV, which was half of that crystal's measured value, and gave the wrong sign for one with a tiny anisotropy. r²SCAN has no unique form for spins that can tilt. On 60 random magnets with small cells, in the DFT code but with older PAW data and coarser k-meshes, the spin–orbit part in its multicollinear form, which we trust less, differed from the projected form's by a median of 21%, and had the other sign for 6. In the projected form, second variation came within 10% of self-consistent runs for 56 of the 58 of those that had both."}, "notes": ["These values belong to the calculated collinear order, which may well not be the real one, and another order would have others.", "The anisotropy is for 0 K, and includes the dipolar energy.", "The remaining notes are on the crystal's structure and ground state.", "In our tests on oxides of divalent Mn or Ni, the gap in r²SCAN with a U was mostly too narrow, by up to 1.8 eV.", "r²SCAN+U can choose the wrong magnetic order, or give one to a crystal that really has none."], "caution": "Some of these results are doubtful; see the notes after them.", "structure": {"cell": {"a": 5.707, "c": 7.367}, "sites": [["K", "2d", "1/3", "2/3", 0.3442], ["Ba", "1a", 0, 0, 0], ["Mn", "1b", 0, 0, 0.5], ["V", "2d", "1/3", "2/3", 0.7695], ["O", "2d", "1/3", "2/3", 0.9968], ["O", "6i", 0.1697, 0.8303, 0.6877]], "relaxed_in": "r²SCAN+U (U = 1.7 eV on Mn and 1 eV on V)", "starting_structure": "a measured one from the Crystallography Open Database"}, "values": {"anisotropy_constant_MJ_per_m3": -0.021, "anisotropy_energy_meV_per_magnetic_atom": -0.028, "easy_plane_at_right_angles_to": "c", "direction_is_clear_of_the_known_error": false, "spin_magnetisation_T": 0.28}, "ground_state": {"method": "r²SCAN+U", "program": "dft", "energy_above_hull_meV_per_atom": 0, "magnetic_order": "ferromagnetic", "kind_of_order_is_decided_in_this_method": false}, "notes_on_the_results": {"notes": ["Spin–orbit coupling is added to the collinear state by second variation. In r²SCAN the spin moments within atomic spheres are Mn 4.18, V 0.08 μB. This calculation leaves out the U, so its moments and gap differ from the ground state's. Without spin–orbit coupling, and on a rough k-mesh, the gap is about 2.4 eV.", "The spins come out lying in the plane at right angles to c. Along c they cost 0.0279 meV per magnetic atom more, so K = −0.0215 MJ/m³. K is less than semilocal functionals usually miss by in an insulator, so which direction is easier isn't settled.", "In meV per magnetic atom, the energy along a less that along c is made of −0.0137 from spin–orbit coupling in second variation and −0.0142 from the dipolar fields between the atoms (without a sample's shape). Half the change in each element's spin–orbit energy is K +0.0003, Ba +0.0043, Mn −0.0019, V −0.0150, O −0.0011. That splits what two elements cause together equally between them, and would add up to the first part if second order were exact.", "Orbital moments projected on orthogonalised (Löwdin) atomic orbitals are all under 0.002 μB.", "The anisotropy field 2|K|/M would be 0.193 T, but no field, magnetic hardness or energy product is given as a value, since K's sign isn't settled.", "The dipolar part is summed over the spin density of the run without spin–orbit coupling. It leaves out each atom's field on itself, taking an atom to be all the points that lie nearest to it. With touching spheres as the atoms, it would be −0.0213 meV per magnetic atom, in place of −0.0142.", "In its projected form, r²SCAN sees the spin density only along the direction that is being tested, so a tilt of the spins away from that direction has no exchange field.", "The finest k-mesh has 384 points, with a smearing of 0.05 eV. The directions are compared by their free energies at that smearing. The PAW data and the cutoff, of 594 eV, are the defaults of the DFT code.", "The remaining notes are on the crystal's structure and ground state.", "The magnetic order is undecided, since the lowest states are too close to rank with confidence.", "The gap depends on the order: in r²SCAN+U and on the same k-points, another state, with opposed spins and no net moment, has a gap that is 0.05 eV wider."]}, "run_times": {"this_property": ["r²SCAN single point (14 atoms, 48 k-points, spin-polarised): 10 s on 4 vCPUs (Intel Xeon).", "NumPy and SciPy, dipolar sum over the spin density: 9 s on 4 vCPUs (Intel Xeon).", "r²SCAN single point with force-theorem magnetic anisotropy, continued from the converged state (14 atoms, 48 k-points, 384-point k-mesh for the non-self-consistent bands, spin-polarised): 70 s on 4 vCPUs (Intel Xeon).", "Together these used 5.9 vCPU-minutes."]}}